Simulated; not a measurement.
{"formula": "IrBr2F2", "space_group": "Cmmm", "property": "magnetic ground state among collinear orders", "method": {"name": "r²SCAN+rVV10", "program": "The DFT code, and the DFT code for spin–orbit coupling, in r²SCAN's locally collinear form", "known_error": "On oxides and halides that come out as metals without a U in our tests, it told rightly whether a magnet has a net moment or is an antiferromagnet in 25 of 44, and gave moments to 32 of 38 that have no magnetic order. Its competing phases and elements may have used any of our builds. Put on one zero, their energies agreed within 0.13 meV per atom in nine of ten, but about one magnetic run in fifty ended in another state."}, "notes": ["The moments are spins alone, and a site's is that within a sphere whose radius is about 0.4 of its atom's shortest bond.", "The values with spin–orbit coupling rest on a further run, with no atom moved and the spins started along c. All the others leave it out.", "Without a U, r²SCAN+rVV10 can turn an insulating oxide or halide with moments into a metal.", "r²SCAN+rVV10 can give a metal moments that are too large, or that the real one lacks, and can choose the wrong order."], "caution": "Some of these results are doubtful; see the notes after them.", "values": {"magnetic_order": "antiferromagnetic", "kind_of_order_is_decided_in_this_method": false, "net_moment_μB_per_formula_unit": 0.0, "site_moments_μB": {"Ir": [0.25, -0.25], "Br": [0.04, -0.04], "F": [0.05, -0.05]}, "with_spin_orbit": {"sizes_of_spin_moments_μB": {"Ir": 0.09}}, "without_it_on_the_same_k_points": {"sizes_of_spin_moments_μB": {"Ir": 0.25}}, "list_of_orders": [{"order": "the ground state's order (spins opposed in half of the Ir–Ir pairs at 4.92 Å)", "energy_meV_per_magnetic_atom": -8.2}, {"order": "spins opposed in all of the Ir–Ir pairs at 4.92 Å", "energy_meV_per_magnetic_atom": -2.1}, {"order": "parallel spins (0.1 μB on Ir)", "energy_meV_per_magnetic_atom": -1.5}, {"order": "no moments", "energy_meV_per_magnetic_atom": 0}]}, "structure": {"cell": {"a": 7.002, "b": 6.989, "c": 3.637}, "sites": [["Ir", "2a", 0, 0, 0], ["Br", "4h", 0.2353, 0, 0.5], ["F", "4i", 0, 0.2782, 0]], "relaxed_in": "r²SCAN+rVV10", "starting_structure": "a calculated one, made by putting other elements into a structure from the Materials Project or the Crystallography Open Database and relaxing it with the learned potential PET-OMat"}, "ground_state": {"method": "r²SCAN+rVV10", "program": "The DFT code, and the DFT code for spin–orbit coupling, in r²SCAN's locally collinear form", "energy_above_hull_meV_per_atom": 0}, "notes_on_the_results": {"notes": ["With spin–orbit coupling, Ir's spin density can point many ways within each atom, and r²SCAN has no unique form for that. The run with it takes the locally collinear form, which follows the spin's direction at each point. The gap and Ir's spin can depend strongly on that choice, and on the code. The projected form, which is the DFT code's default and takes only the spin along one axis, tends to give narrower gaps, and the multicollinear form wider ones. None is known to be the most accurate.", "The integral of the spin density's size, whatever its direction, is 0.57 μB per formula unit with the coupling and 0.61 without it.", "By their coarse meshes of k-points, the list's energies can be several meV off.", "The magnetic order is undecided, since the lowest states are too close to rank with confidence. The values are for one of them. Spins are parallel out to 3.64 Å, and opposed in half of the Ir–Ir pairs at 4.95 Å and in half at 6.14 Å. The spins form alternating (110) layers, 4.9 Å apart.", "This is the lowest state found from 11 collinear starts. The list's distances and energies, per Ir, are from rougher runs with fewer k-points, on the structure relaxed from parallel spins. With the two compared states relaxed and with the full k-points, this state lies 3.0 meV per Ir below the state without moments."]}}